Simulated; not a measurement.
{"formula": "UB4", "space_group": "P4/mbm", "property": "relaxed structure and ground state", "method": {"name": "optB88-vdW", "program": "VASP 6.6.1", "in_general": "The crystal is relaxed with density functional theory in VASP, a plane-wave PAW code, using optB88-vdW, a nonlocal van der Waals functional, with spin. DFT starts from a learned potential's guess (PET-MAD or PET-OMat) where that lies near the starting structure, and from the starting structure too where the guess goes far. A few collinear magnetic orders are tried wherever a moment survives, and the relaxation keeps the starting symmetry unless such an order lowers it. All this is at 0 K, for perfectly ordered crystals, without zero-point energy, spin–orbit coupling or a Hubbard U. VASP gives the energies, forces and stresses, and our own optimiser moves the atoms and the cell, with the stress corrected for the finite cutoff.", "caveats": ["Spin–orbit coupling, which is left out, splits the 5f bands of uranium, and DFT can miss strong correlation in them, so the real states at the Fermi level may be quite different."]}, "notes": ["Uranium has no stable isotope, so this crystal is radioactive."], "structure": {"cell": {"a": 7.034, "c": 3.965}, "sites": [["U", "4g", 0.1894, 0.6894, 0], ["B", "4e", 0, 0, 0.1996], ["B", "4h", 0.4129, 0.9129, 0.5], ["B", "8j", 0.0384, 0.1791, 0.5]], "relaxed_in": "optB88-vdW", "starting_structure": "a measured one from the Crystallography Open Database", "before_relaxation": {"space_group": "P4/mbm", "cell": {"a": 7.08, "c": 3.978}, "sites": [["U", "4g", 0.19, 0.69, 0], ["B", "4e", 0, 0, 0.213], ["B", "4h", 0.414, 0.914, 0.5], ["B", "8j", 0.042, 0.174, 0.5]]}}, "values": {"volume_Å3_per_atom": 9.81, "density_g_per_cm3": 9.52, "formation_energy_eV_per_atom": -0.5, "band_gap_eV": 0.0, "magnetic_order": "none"}, "measured": ["Measured at an unlisted temperature: a = 7.080 Å and c = 3.978 Å (Blum and Bertaut, Acta Crystallographica, 1954; COD 1008113). The relaxed volume is 1.6% smaller. In the measured cell, the relaxed fractional coordinates put every atom within 0.06 Å of its measured place."], "notes_on_the_results": {"notes": ["Relaxed UB₄: space group P4/mbm, 20 atoms in the primitive cell, 9.81 Å³ per atom, 9.52 g/cm³", "Neighbours: U has 18 B at 2.68 to 2.98 Å and 5 U (4 at 3.62 and 1 at 3.77 Å). B1 has 5 B (1 at 1.58 and 4 at 1.75 Å) and 4 U at 2.68 Å. B2 has 3 B (2 at 1.68 and 1 at 1.73 Å) and 6 U (4 at 2.87 and 2 at 2.98 Å). B3 has 5 B (1 at 1.68, 2 at 1.75 and 2 at 1.82 Å) and 4 U (2 at 2.71 and 2 at 2.76 Å).", "Formation energy: −0.500 eV per atom, from α-U (space group Cmcm) and α-rhombohedral B (space group R-3m).", "Magnetism: no moments survive from a start with parallel spins. The first, coarse run had moments, which died in the relaxation.", "Band gap (optB88-vdW): none, so it is a metal. The density of states at the Fermi level, averaged over about 0.1 eV, is 0.74 per eV per atom. Spin–orbit coupling, which is left out, splits the 5f bands of uranium, and DFT can miss strong correlation in them, so the real states at the Fermi level may be quite different."]}, "run_times": {"this_calculation": ["VASP, optB88-vdW single point, 2 runs (20 atoms): 59 s (24 k-points, spin-polarised, light settings) and 71 s (224 k-points) on 32 vCPUs (AMD EPYC).", "The learned potential PET-OMat, finite-difference Hessian to precondition DFT's relaxation, 2 runs (20 atoms): 9 to 11 s each on 4 vCPUs (Intel Xeon).", "VASP, optB88-vdW relaxation, 2 runs (20 atoms, 90 k-points, spin-polarised, 7 steps): 12 to 16 min each on 32 vCPUs (AMD EPYC).", "VASP, optB88-vdW single point with band energies (20 atoms, 216 k-points, bands at 74 k-points): 1.7 min on 32 vCPUs (Intel Xeon).", "Together these used 17 vCPU-hours."]}}